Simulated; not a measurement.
{"formula": "KTaN2", "space_group": "I-42d", "property": "refractive index and optical absorption", "method": {"name": "r²SCAN by independent particles, moved to HSE06's gap, without excitons, local fields, phonons or spin–orbit coupling", "program": "dft", "known_error": "In our tests on 54 crystals with direct gaps over 1.2 eV, it missed the refractive index measured below the gap by 3% on average, while Abbe numbers were about a quarter too high, and absorption near the edge was often only half the measured."}, "notes": ["The onsets share the error of HSE06's gap. In our tests on 150 semiconductors to which it gave 1 to 4 eV, HSE06 missed the measured gap by 0.3 eV on average, and was up to about 1 eV too narrow in ionic ones.", "The remaining notes are on the crystal's structure and ground state.", "The gap in r²SCAN is typically 20 to 30% too narrow, by our tests."], "structure": {"cell": {"a": 5.835, "c": 8.633}, "sites": [["K", "4a", 0, 0, 0], ["Ta", "4b", 0, 0, 0.5], ["N", "8d", 0.386, 0.25, 0.125]], "relaxed_in": "r²SCAN", "starting_structure": "a calculated one from the Alexandria database"}, "values": {"refractive_index_at_long_wavelengths": 2.23, "electronic_permittivity": 4.98, "refractive_index_at_589_nm": 2.35, "refractive_index_at_589_nm_by_polarisation": {"across c": 2.34, "along c": 2.37}, "birefringence_at_long_wavelengths": 0.02, "birefringence_at_589_nm": 0.029, "abbe_number": 14, "onset_of_direct_absorption_at_1_per_μm_eV": 3.75, "onset_above_band_gap_eV": 0.07, "onset_of_direct_absorption_at_10_per_μm_eV": 4.0, "direct_absorption_at_589_nm_per_μm": 0, "efficiency_of_an_ideal_solar_cell_0.5_μm_thick_by_direct_absorption_percent": 0.4}, "ground_state": {"method": "r²SCAN", "program": "dft", "energy_above_hull_meV_per_atom": 7, "magnetic_order": "none"}, "notes_on_the_results": {"notes": ["Every transition is moved up by 0.61 eV, which makes the least direct gap 3.68 eV, as in HSE06. That is also its band gap.", "The transition across r²SCAN's least direct gap, at Γ, is allowed: its Kane energy 2|p|²/m is 1.26 eV, as a mean over polarisations (1.9 across c and 0.00 along c). That is summed over the 2 transitions within about 0.03 eV of the lowest.", "Some polarisation reaches 1 per μm at 3.72 eV, and at 3.95 eV all of them do, a spread of 0.23 eV. By axis, it is first reached at 3.72 eV across c and 3.95 eV along c.", "Up to 11 eV, the mean ε₂, smoothed by 0.1 eV, has peaks of 9.6 at 4.7 eV and 5.9 at 7.7 eV.", "The remaining notes are on the crystal's structure and ground state.", "The crystal lies 7 meV per atom above another structure of this formula, one from the Materials Project in space group Pbca."]}, "run_times": {"this_property": ["HSE06 single point with band energies (8 atoms, 75 k-points, bands at 4 k-points): 16 s on 16 vCPUs (Intel Xeon).", "r²SCAN single point with independent-particle optics (8 atoms, 5×5×5 k-mesh, 72 bands, k·p interpolation between the k-points): 30 s on 4 vCPUs (Intel Xeon).", "r²SCAN single point with independent-particle optics (8 atoms, 5×5×5 k-mesh, 1 k-point for the optics, 25 empty bands): 13 s on 4 vCPUs (Intel Xeon).", "Together these used 7.1 vCPU-minutes."]}}